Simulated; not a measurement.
{"formula": "FeRuS2", "space_group": "P-4m2", "property": "altermagnetism and spin splitting", "method": {"name": "r²SCAN+rVV10", "program": "dft", "known_error": "Its classing of a given order agreed with a second analysis for all 137 antiferromagnets in our tests, so it is as sure as the calculated order and structure."}, "notes": ["In the calculated order, spins are opposed in all of the Fe–Fe pairs at 3.78 Å and in none at 4.90 Å. The real crystal's pattern can be another.", "The remaining notes are on the crystal's structure and ground state.", "r²SCAN+rVV10 can give a metal moments that are too large, or that the real one lacks, and can choose the wrong order.", "r²SCAN puts the magnetic metals Cr, Fe and Co too low in energy beside many of their compounds, so this crystal's energy above the hull may be too high."], "caution": "The crystal's structure or ground state is in some doubt; see the notes after the results.", "structure": {"cell": {"a": 3.779, "c": 4.896}, "sites": [["Fe", "1a", 0, 0, 0], ["Ru", "1b", 0.5, 0.5, 0], ["S", "2g", 0, 0.5, 0.2572]], "relaxed_in": "r²SCAN+rVV10", "starting_structure": "a calculated one from the Alexandria database"}, "values": {"is_altermagnet": false, "largest_spin_moment_within_a_sphere_μB": 2.43}, "ground_state": {"method": "r²SCAN+rVV10", "program": "dft", "energy_above_hull_meV_per_atom": 190, "magnetic_order": "antiferromagnetic"}, "notes_on_the_results": {"notes": ["It isn't an altermagnet, since a translation takes one spin's atoms to the other's, which makes the two spins' bands the same at every k-point. None of the orders that were searched is one.", "The remaining notes are on the crystal's structure and ground state.", "The ground state's bands, in r²SCAN+rVV10, touch or overlap only slightly, and that functional can close a real gap."]}}